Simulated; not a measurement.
{"formula": "CmZnAl3", "space_group": "I4mm", "property": "electric field gradients and quadrupole couplings", "method": {"name": "r²SCAN", "program": "dft", "known_error": "In our tests on 74 crystals, none a known magnet or with a U, 83 quadrupole couplings lay typically 10% from the measured ones, but small ones can be far off, and in four salts with nearly degenerate d orbitals Fe's Mössbauer splittings were mostly 1.6 to 3 times too large."}, "notes": ["The gradients are for atoms at rest. Vzz is the tensor's principal value of largest size. A coupling is the size of eQVzz/h, for the isotope's tabulated quadrupole moment Q (Stone, IAEA, INDC(NDS)-0833, 2021). A site's number counts its element's sites in the structure's order.", "Spin–orbit coupling is left out, which can move the gradients at and beside Cm. In our tests it moved some heavy elements' by next to nothing, and Bi's in Bi₂Se₃ by over half.", "The gradients are those of the magnetic state, whose order, uneven filling of the orbitals or slight distortion can give a site a gradient or an asymmetry that the structure's symmetry forbids. Where it makes a site's atoms differ, the largest is given. An NQR line leaves out the hyperfine field of that order, which would split it.", "The remaining notes are on the crystal's structure and ground state.", "Nearly all the compounds of Cm from which the hull is built are copies of like elements' compounds, so a missing competing phase is likelier than usual.", "r²SCAN can choose the wrong magnetic order in a metal."], "caution": "Some of these results are doubtful; see the notes after them.", "values": {"sites": {"Cm": {"Vzz_1e21_V_per_m2": null}, "Zn": {"Vzz_1e21_V_per_m2": -0.07, "asymmetry": 0.0, "isotope": "67Zn", "quadrupole_coupling_size_MHz": 0.212, "highest_NQR_line_MHz": 0.064}, "Al1": {"Vzz_1e21_V_per_m2": -0.6, "asymmetry": 0.0, "Vzz_axis": "along c (towards a neighbouring Zn)", "isotope": "27Al", "quadrupole_coupling_size_MHz": 2.11, "highest_NQR_line_MHz": 0.633}, "Al2": {"Vzz_1e21_V_per_m2": -1.44, "asymmetry": 0.21, "Vzz_axis": "along c", "isotope": "27Al", "quadrupole_coupling_size_MHz": 5.1, "highest_NQR_line_MHz": 1.52}}}, "structure": {"cell": {"a": 4.168, "c": 10.996}, "sites": [["Cm", "2a", 0, 0, 0], ["Zn", "2a", 0, 0, 0.3872], ["Al", "2a", 0, 0, 0.6067], ["Al", "4b", 0, 0.5, 0.2541]], "relaxed_in": "r²SCAN", "starting_structure": "a guess, made by putting other elements into another crystal's structure, with its cell estimated from like compounds, by learned potentials and a fit to DFT's volumes"}, "ground_state": {"method": "r²SCAN", "program": "dft", "energy_above_hull_meV_per_atom": 10, "magnetic_order": "antiferromagnetic"}, "notes_on_the_results": {"notes": ["In 10²¹ V/m², Vzz comes out as +13.3 (asymmetry 0.00) at Cm. That isn't given as a value, since the f shell may be partly filled, and this calculation can't be relied on for which of its orbitals are filled.", "By Löwdin's projections, Al1's p orbital along the axis of Vzz holds 0.88 electrons, and the two across it 0.78 each on average; Al2's p orbital along the axis of Vzz holds 0.90 electrons, and the two across it 0.75 each on average. These counts move charge from anions to cations, so they compare only between sites with like neighbours, and to about 0.03 electron. In our tests an imbalance of under 0.2 electron followed the gradient poorly.", "At Zn, a coarser mesh of k-points may change the gradient by up to a quarter, or by 0.04 × 10²¹ V/m² where it is small."]}, "run_times": {"this_property": ["r²SCAN single point with electric field gradients, 2 runs (10 atoms, spin-polarised): 48 s (968 k-points) and 93 s (1,960 k-points) on 16 vCPUs (Intel Xeon).", "r²SCAN single point (10 atoms, 432 k-points, spin-polarised): 95 s on 4 vCPUs (Intel Xeon).", "Together these used 44 vCPU-minutes."]}}